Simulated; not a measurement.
{"formula": "Sr2Ti2Sb2OF2", "space_group": "I4/mmm", "property": "vacancy", "of": {"defect": "Sr vacancy", "charge": 0}, "method": {"name": "r²SCAN supercell, relaxed in a fixed cell", "program": "dft", "known_error": "In 25 pure metals the vacancy's energy was 0.3 eV from the measured one on average and up to 1.1 eV off; no alloy or metallic compound was checked, and of magnetic compounds only two oxides, whose O vacancies were 0.3 and 0.9 eV too high."}, "notes": ["It is in an antiferromagnetic supercell of 72 atoms that repeats every 11.6 Å.", "In the compound the chemical potential of Sr is at most its element's, and wherever it is lower, the vacancy costs less by as much.", "The values leave out spin–orbit coupling.", "The remaining notes are on the crystal's structure and ground state.", "Without a U, r²SCAN can turn an insulating oxide or halide with moments into a metal.", "r²SCAN can give a metal moments that are too large, or that the real one lacks, and can choose the wrong order."], "caution": "The crystal's structure or ground state is in some doubt; see the notes after the results.", "structure": {"cell": {"a": 4.118, "c": 20.983}, "sites": [["Sr", "4e", 0, 0, 0.1838], ["Ti", "4c", 0, 0.5, 0], ["Sb", "4e", 0, 0, 0.4041], ["O", "2a", 0, 0, 0], ["F", "4d", 0, 0.5, 0.25]], "relaxed_in": "r²SCAN", "starting_structure": "a calculated one from the Materials Project"}, "values": {"formation_energy_with_its_atom_put_in_its_element_eV": 4.19, "the_same_with_no_atom_moved_eV": 5.06, "element_as": "fcc Sr (space group Fm-3m, ferromagnetic in r²SCAN, unlike the real metal; the moments lower that metal by about 8 meV per Sr atom)", "change_of_net_moment_muB": 0.0}, "ground_state": {"method": "r²SCAN", "program": "dft", "energy_above_hull_meV_per_atom": 0, "magnetic_order": "antiferromagnetic"}, "notes_on_the_results": {"notes": ["A magnetic order or a slight distortion makes its Sr atoms unlike, and this is the cheapest that was calculated.", "Relaxing moves the nearest atoms: 4 F by 0.24 Å outwards.", "A learned potential (PET-OMat) gave DFT its first guesses, and found no other low minimum by pushing the atoms around this vacancy. Also relaxed: another Sr, at the same energy (its largest move is F's 0.24 Å).", "The remaining notes are on the crystal's structure and ground state.", "In its magnetic order, a distortion strains the crystal by up to 0.6% and shifts atoms by up to 0.05 Å, which is averaged out in the structure that is given."]}, "run_times": {"this_property": ["The learned potential PET-OMat, relaxations of a supercell with a vacancy (71 atoms, 2 defect positions): 49 s on 16 vCPUs (AMD EPYC).", "r²SCAN relaxation in a fixed cell, 3 runs (18 k-points, spin-polarised): from 3.8 min (72 atoms, 6 steps) to 4.0 min (71 atoms, 4 steps) on 16 vCPUs (AMD EPYC), summing to 12 min.", "r²SCAN single point, 4 runs (spin-polarised): from 26 s (18 atoms, 72 k-points) to 2.6 min (71 atoms, 18 k-points) on 16 vCPUs (AMD EPYC), summing to 7.5 min.", "r²SCAN single point, 2 runs (71 atoms, 120 k-points, spin-polarised): 8.7 to 9.1 min each on 32 vCPUs (AMD EPYC).", "Together these used 15 vCPU-hours.", "Its runs, timed or not, include those on the perfect crystal, but not any shared ones behind its element's energy."]}}